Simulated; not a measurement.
{"formula": "C4H3Cl4O4Rb", "space_group": "P-1", "property": "band gap under pressure", "method": {"name": "r²SCAN+rVV10, from cells of slightly less and more volume with the shape and atoms relaxed, at 0 K", "program": "dft", "known_error": "In our tests of r²SCAN on nine mostly stiff crystals without moments, the gap's dE/d ln V was on average 1.0 eV from the measured one and its dE/dP 7 meV per GPa, though a soft crystal's error per GPa can be many times that."}, "notes": ["Its molecules, chains or layers are only weakly bound to one another, so the modulus, and any slope per GPa, is rough.", "The remaining notes are on the crystal's structure and ground state.", "The gap in r²SCAN+rVV10 is typically 20 to 30% too narrow, by our tests."], "caution": "Some of these results are doubtful; see the notes after them.", "values": {"gap_slope_with_pressure_meV_per_GPa": -29.8, "gap_slope_with_log_volume_eV": 0.39, "least_direct_gap_slope_with_log_volume_eV": 0.09, "hydrostatic_bulk_modulus_GPa": 13.1}, "structure": {"cell": {"a": 6.25, "b": 7.206, "c": 11.332, "alpha": 85.67, "beta": 74.91, "gamma": 80.8}, "sites": [["Rb", "2i", 0.2196, 0.2351, 0.4581], ["H", "2i", 0.1534, 0.067, 0.831], ["H", "2i", 0.298, 0.6796, 0.5662], ["H", "2i", 0.2875, 0.87, 0.204], ["C", "2i", 0.1897, 0.8629, 0.695], ["C", "2i", 0.1961, 0.9157, 0.8216], ["C", "2i", 0.3342, 0.7299, 0.2404], ["C", "2i", 0.3645, 0.7432, 0.3701], ["O", "2i", 0.0571, 0.9594, 0.6445], ["O", "2i", 0.2708, 0.6329, 0.4537], ["O", "2i", 0.3198, 0.7109, 0.6532], ["O", "2i", 0.4782, 0.8626, 0.3824], ["Cl", "2i", 0.025, 0.1913, 0.0757], ["Cl", "2i", 0.1203, 0.5956, 0.2351], ["Cl", "2i", 0.4532, 0.8434, 0.8602], ["Cl", "2i", 0.4037, 0.3635, 0.8564]], "relaxed_in": "r²SCAN+rVV10", "starting_structure": "a measured one from the Crystallography Open Database"}, "ground_state": {"method": "r²SCAN+rVV10", "program": "dft", "energy_above_hull_meV_per_atom": 183, "band_gap_eV": 4.47, "magnetic_order": "none"}, "notes_on_the_results": {"notes": ["With 2% less and more volume (steps of 0.02 in ln V), and the shape and atoms relaxed, the pressure changes by +0.29 and −0.24 GPa, which is a bulk modulus of 13.1 GPa. Each 1% of volume changes a by 0.28%, b by 0.32% and c by 0.38%, and the angles too.", "The r²SCAN+rVV10 gap changes by −7 meV when squeezed and by +9 meV when stretched, so dE/d ln V is 0.39 eV and dE/dP is −29.8 meV per GPa.", "The least direct gap changes by −1 meV when squeezed and by +2 meV when stretched, so its dE/d ln V is 0.09 eV and its dE/dP is −6.8 meV per GPa.", "A slope of under 1 eV in the volume is within the method's error, so even its sign is unsure.", "The remaining notes are on the crystal's structure and ground state.", "The crystal's relaxation moved far from the starting structure.", "Its volume ends 8% smaller than in the measured structure from which it began. The calculation leaves out thermal and zero-point expansion."]}, "run_times": {"this_property": ["r²SCAN+rVV10 relaxation in a fixed cell, 11 runs (32 atoms, 90 k-points): from 24 s (1 step) to 81 s (8 steps) on 16 vCPUs, summing to 10 min.", "r²SCAN+rVV10 single point with band energies, 3 runs (32 atoms, 24 k-points, bands at 43 k-points): 12 to 13 s each on 16 vCPUs (AMD EPYC), summing to 38 s.", "Together these used 2.9 vCPU-hours."]}}